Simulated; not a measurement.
{"property": "energy of a planar fault", "host": "SiC", "host_structure": "zinc-blende", "fault": "coherent twin boundary on (1 1 1)", "series": ["The coherent twin boundary on (1 1 1) in zinc-blende crystals", "Planar faults in zinc-blende SiC"], "definition": "The energy is the excess over the perfect crystal, for each unit of the fault's area. The twin is a rotated one, which keeps the crystal's polarity. A negative energy means that the faulted crystal lies below the perfect one.", "method": "r²SCAN, with plane waves and PAW, in a periodic cell of 56 atoms with no vacuum, and two boundaries in its 70 Å. The stacking defines the structure, so none was searched for. The atoms and the cell relaxed along the normal, keeping the threefold symmetry. The plane waves faded out smoothly about a cutoff of 390 eV, with Gaussian smearing of 0.01 eV, and energies are taken to zero width. It was relaxed on 9×9×1 k-points, and its energy is on 15×15×1. The DFT code's search for lower electronic states ran on each final structure, and included magnetic ones. HSE06, PBEsol and LDA repeated it as single points on r²SCAN's structures, at 390, 390 and 390 eV. The structures were scaled by 1.000 for PBEsol and 0.994 for LDA, which brings the pure host to that functional's own volume. HSE06 took the coarser mesh, and its energies add r²SCAN's change from that to the finer one. TASK gave band edges alone. There is no spin–orbit coupling, and no vibration or temperature. Neighbours are listed out to 2.30 Å, or to 1.22 times the nearest one's distance if that is more.", "known_errors": "Against measured intrinsic, I2 and single Shockley faults in 20 semiconductors, the median error was 10% (6 mJ/m²) in r²SCAN, 11% in HSE06, 18% in PBEsol and 29% in LDA. r²SCAN missed by a factor of 1.7 to 4.6 in ZnO, where it was low, and in GaN, InN, BeO, ZnS and ZnSe, where it was high. Other stackings' energies weren't checked. Cells half as long again moved 14 faults' energies by 1.2 mJ/m² (0.5%) on average, and at most by 9 (2.5%).", "fault_energy_mJ_per_m2": {"r2SCAN": -2.2, "HSE06": -6.4, "PBEsol": -14.0, "LDA": -13.2}, "agreement": "The methods agree on the sign. They span 11.8, or 132% of their mean size.", "beyond_DFT": {"about": "The random-phase approximation on r²SCAN's orbitals, in the DFT code, for unrelaxed and evenly spaced layers in a cell of 20 atoms, on 11×11×2 k-points, at 570 eV with screening to 300. The estimate adds its difference from r²SCAN there to r²SCAN's relaxed energy. On 19 measured faults such estimates had a median error of 16% (4 mJ/m²), against about 10% for r²SCAN.", "in_that_cell_mJ_per_m2": {"r2SCAN": -1.3, "RPA": 5.8}, "RPA_estimate_mJ_per_m2": 4.9}, "band_edges": {"about": "These are one-electron levels of the repeated cell, with no exciton. Each shift is from the perfect crystal's edge, aligned by the atoms' potentials midway between faults, and a narrowing over the gap means that the bands overlap. r²SCAN looked for the edges at the crystal's valleys and along lines of the plane's zone, and the other functionals took its best k-points, which are in the cell's first two reciprocal vectors. A share is a level's within 4 Å of a fault's middle, where 21% of the atoms lie. A level that the fault binds weakly or repels depends on the faults' spacing, and on the field that their steps of potential leave between them. A shift away from the gap comes from the repetition, and a lone fault has none. Against 12 measured falls of an exciton's energy at stacking faults, HSE06's narrowing had a median error of 23% (0.03 eV). It was within 15% for six of seven faults in 4H-SiC and 78% too large for the (4,1) fault, and 31 to 52% too small in GaN, ZnO and GaAs. Other boundaries' levels weren't checked. Cells half as long again moved five narrowings by 0.02 eV (14%) on average, and more than doubled 3C-SiC's, which is polar.", "HSE06": {"perfect_gap_eV": 2.226, "narrowing_eV": -0.05, "last_filled_level": {"shift_eV": 0.019, "share_near_a_fault": 0.37, "k_in_the_plane": [0.0, 0.0]}, "first_empty_level": {"shift_eV": 0.069, "share_near_a_fault": 0.07, "k_in_the_plane": [0.5, 0.0]}}, "r2SCAN": {"perfect_gap_eV": 1.723, "narrowing_eV": -0.05, "last_filled_level": {"shift_eV": 0.018, "share_near_a_fault": 0.35, "k_in_the_plane": [0.0, 0.0]}, "first_empty_level": {"shift_eV": 0.067, "share_near_a_fault": 0.07, "k_in_the_plane": [0.5, 0.0]}}, "TASK": {"perfect_gap_eV": 1.994, "narrowing_eV": -0.051, "last_filled_level": {"shift_eV": 0.02, "share_near_a_fault": 0.35, "k_in_the_plane": [0.0, 0.0]}, "first_empty_level": {"shift_eV": 0.071, "share_near_a_fault": 0.07, "k_in_the_plane": [0.5, 0.0]}}, "agreement_on_the_narrowing": "The methods agree on the sign. They span 0.001, or 2% of their mean size."}, "rise_in_an_electron's_potential_energy_across_the_fault_towards_the_cation_face_eV": {"r2SCAN": 0.128, "HSE06": 0.13, "PBEsol": 0.122, "LDA": 0.122}, "at_the_fault_r2SCAN": {"energy_for_each_cell_of_the_plane_meV": -1.1, "area_of_that_cell_ang2": 8.22, "on_the_coarser_mesh_mJ_per_m2": -2.2, "expansion_along_the_normal_ang": 0.007, "before_relaxing_mJ_per_m2": -1.2, "layers_by_cubic_or_hexagonal_stacking": "ccccccchccccccccccccchcccccc", "nearest_inequivalent_atoms": [{"element": "C", "height_ang": -4.09, "stacking": "cubic", "neighbours_ang": "4 Si at 1.886", "bader_charge_e": -2.89}, {"element": "Si", "height_ang": -3.47, "stacking": "cubic", "neighbours_ang": "4 C at 1.886", "bader_charge_e": 2.89}, {"element": "C", "height_ang": -1.58, "stacking": "cubic", "neighbours_ang": "4 Si at 1.887", "bader_charge_e": -2.89}, {"element": "Si", "height_ang": -0.95, "stacking": "hexagonal", "neighbours_ang": "4 C at 1.889", "bader_charge_e": 2.88}, {"element": "C", "height_ang": 0.95, "stacking": "hexagonal", "neighbours_ang": "3 Si at 1.886, 1 Si at 1.892", "bader_charge_e": -2.89}, {"element": "Si", "height_ang": 1.57, "stacking": "cubic", "neighbours_ang": "4 C at 1.886", "bader_charge_e": 2.9}, {"element": "C", "height_ang": 3.46, "stacking": "cubic", "neighbours_ang": "4 Si at 1.886", "bader_charge_e": -2.89}, {"element": "Si", "height_ang": 4.09, "stacking": "cubic", "neighbours_ang": "4 C at 1.886", "bader_charge_e": 2.89}]}, "perfect_crystal_r2SCAN": {"space_group": "F-43m (216)", "unstrained_cell_to_which_the_indices_refer": {"a_ang": 4.356, "b_ang": 4.356, "c_ang": 4.356, "alpha": 90.0, "beta": 90.0, "gamma": 90.0}, "bulk_modulus_at_fixed_shape_and_sites_GPa": 227, "unstrained_gap_eV": 1.72, "atoms": [{"element": "C", "neighbours_ang": "4 Si at 1.886", "bader_charge_e": -2.89}, {"element": "Si", "neighbours_ang": "4 C at 1.886", "bader_charge_e": 2.89}]}, "structure_r2SCAN": {"space_group": "P6_3mc (186)", "cell_ang": [[3.08, 0.0, 0.0], [1.54, 2.668, 0.0], [0.0, 0.0, 70.44]], "atoms_ang": ["Si 0.000 0.000 -0.008", "C 0.000 0.000 1.879", "Si 3.080 1.779 2.508", "C 3.080 1.779 4.395", "Si 1.540 0.889 5.023", "C 1.540 0.889 6.910", "Si 0.000 0.000 7.538", "C 0.000 0.000 9.425", "Si 3.080 1.779 10.053", "C 3.080 1.779 11.940", "Si 1.540 0.889 12.569", "C 1.540 0.889 14.456", "Si 0.000 0.000 15.083", "C 0.000 0.000 16.970", "Si 3.080 1.779 17.603", "C 3.080 1.779 19.495", "Si 0.000 0.000 20.121", "C 0.000 0.000 22.008", "Si 1.540 0.889 22.636", "C 1.540 0.889 24.523", "Si 3.080 1.779 25.152", "C 3.080 1.779 27.038", "Si 0.000 0.000 27.667", "C 0.000 0.000 29.554", "Si 1.540 0.889 30.182", "C 1.540 0.889 32.069", "Si 3.080 1.779 32.697", "C 3.080 1.779 34.584", "Si 0.000 0.000 35.213", "C 0.000 0.000 37.099", "Si 1.540 0.889 37.728", "C 1.540 0.889 39.615", "Si 3.080 1.779 40.243", "C 3.080 1.779 42.130", "Si 0.000 0.000 42.758", "C 0.000 0.000 44.645", "Si 1.540 0.889 45.274", "C 1.540 0.889 47.160", "Si 3.080 1.779 47.789", "C 3.080 1.779 49.676", "Si 0.000 0.000 50.303", "C 0.000 0.000 52.190", "Si 1.540 0.889 52.823", "C 1.540 0.889 54.715", "Si 0.000 0.000 55.341", "C 0.000 0.000 57.228", "Si 3.080 1.779 57.856", "C 3.080 1.779 59.743", "Si 1.540 0.889 60.372", "C 1.540 0.889 62.259", "Si 0.000 0.000 62.887", "C 0.000 0.000 64.774", "Si 3.080 1.779 65.402", "C 3.080 1.779 67.289", "Si 1.540 0.889 67.917", "C 1.540 0.889 69.804"]}, "run_times": ["r²SCAN relaxation of the perfect crystal, in the DFT code (2 atoms): 8 s on 8 vCPUs (AMD EPYC).", "r²SCAN relaxation of a fault, with single points of it and of the perfect crystal, in the DFT code (56 atoms): 128 s on 16 vCPUs (AMD EPYC).", "HSE06 single points on r²SCAN's structures, in the DFT code (56 atoms): 1,046 s on 16 vCPUs (Intel Xeon).", "PBEsol search for the perfect crystal's volume, in the DFT code (2 atoms): 3 s on 8 vCPUs (AMD EPYC).", "PBEsol single points on r²SCAN's structures, in the DFT code (56 atoms): 222 s on 16 vCPUs (Intel Xeon).", "LDA search for the perfect crystal's volume, in the DFT code (2 atoms): 4 s on 8 vCPUs (AMD EPYC).", "LDA single points on r²SCAN's structures, in the DFT code (56 atoms): 185 s on 16 vCPUs (Intel Xeon).", "TASK single points on r²SCAN's structures, in the DFT code (56 atoms): 138 s on 16 vCPUs (AMD EPYC).", "r²SCAN single points with the RPA's energy, on short unrelaxed cells, in the DFT code (20 atoms): 44 s on one H100."]}